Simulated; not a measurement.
{"formula": "SrBi6O4(PO4)4", "space_group": "P-1", "property": "point defect", "of": {"defect": "Sn on Bi's site", "site": ["Bi", "2i", 0.1941, 0.6954, 0.6731]}, "method": {"name": "HSE06 supercell at one k-point, with the atoms held where r²SCAN left them after a search in PBEsol, and corrected for its size", "program": "VASP 6.6.1, with our DFT code for the band gap and the permittivities, and pydefect 0.10.1 for the correction", "known_error": "Twenty donors' levels were 0.13 eV from measured ones on average, but the eight deeper than 0.1 eV were 0.3 off and the worst 1.2."}, "notes": ["Only the nearest neighbours are listed, so longer bonds may be left out.", "In such a compound of Bi, HSE06's gap may be too wide as well as too narrow, and the levels' depths err with it.", "The remaining notes are on the crystal's structure and ground state.", "With spin–orbit coupling a gap in r²SCAN is usually too narrow, so it needn't be nearer the real one than the gap without."], "structure": {"cell": {"a": 6.979, "b": 7.625, "c": 9.215, "alpha": 107.25, "beta": 93.22, "gamma": 112.18}, "sites": [["Sr", "1a", 0, 0, 0], ["Bi", "2i", 0.1941, 0.6954, 0.6731], ["Bi", "2i", 0.3322, 0.1262, 0.5102], ["Bi", "2i", 0.4352, 0.7892, 0.0837], ["P", "2i", 0.0475, 0.2684, 0.7581], ["P", "2i", 0.3456, 0.3982, 0.2576], ["O", "2i", 0.0477, 0.7891, 0.4142], ["O", "2i", 0.1228, 0.8269, 0.1556], ["O", "2i", 0.1288, 0.261, 0.2782], ["O", "2i", 0.1493, 0.5005, 0.8333], ["O", "2i", 0.2123, 0.1779, 0.76], ["O", "2i", 0.3226, 0.9057, 0.9011], ["O", "2i", 0.353, 0.3261, 0.0844], ["O", "2i", 0.3737, 0.6196, 0.314], ["O", "2i", 0.4449, 0.9702, 0.6343], ["O", "2i", 0.4805, 0.6218, 0.6457]], "relaxed_in": "r²SCAN", "starting_structure": "a measured one from the Crystallography Open Database"}, "values": {"host_band_gap_eV": 4.93, "stable_charges": [1, -1], "transition_levels": [{"charges": "+1/-1", "above_valence_band_eV": 2.37, "below_conduction_band_eV": 2.56}]}, "ground_state": {"method": "r²SCAN", "program": "our DFT code", "energy_above_hull_meV_per_atom": 0, "magnetic_order": "none"}, "notes_on_the_results": {"notes": ["Charges from +1 to −1 were calculated, in a supercell of 93 atoms whose images lie 10.1 Å apart. There, at one mean-value k-point, away from Γ, VASP relaxed eleven defect structures with PBEsol, and then, with r²SCAN, the best at each charge that the defect held. A relaxation stops, often at its first step in the second functional, once it is predicted to gain under 4 meV more in the first or 8 meV in the second, and that gain is counted. One that runs out of steps may have up to 50 meV left. The size correction (after Kumagai and Oba) uses a static permittivity of 17 to 58 by axis. Of three sites it is on the one that is lowest at a charge of −1, by 0.27 and 0.48 eV in PBEsol. Its other charges were started only there, and on another site its levels may differ.", "VASP then ran HSE06 on three of the defect's structures and on the perfect cell, with the atoms held. Those are the states that were stable in r²SCAN or might become so, and the hybrid hasn't tested any other charge. The valence-band top is the perfect cell's highest level, moved by r²SCAN's step from its k-point to the true top, and the gap of 4.9 eV is HSE06's by our DFT code. These values leave out spin–orbit coupling, which narrows the ground state's gap by 0.55 eV.", "As the Fermi level rises through the gap, the defect's charge goes from +1 to −1. (+1/−1) lies 2.37 eV above the valence-band top and 2.56 eV below the conduction-band bottom. It takes more than one electron at once (negative U), and there the charge 0 lies 0.13 eV higher.", "Counting from the valence-band top, the study from r²SCAN's energies, in the same gap, has (+1/−1) at 2.36 eV.", "At a charge of −1, it has 5 O at 2.15 to 2.58 Å, where Bi had 5 O at 2.12 to 2.45 Å. At a charge of +1, it has 5 O at 1.97 to 2.11 Å, where Bi had 5 O at 2.12 to 2.45 Å, and lies 0.4 Å off the site.", "The remaining notes are on the crystal's structure and ground state.", "Without spin–orbit coupling, a wide gap in r²SCAN of an oxide of Bi is typically within about 10% of the measured edge of absorption."]}, "run_times": {"this_property": ["Our DFT code, r²SCAN single point (31 atoms, 24 k-points): 7 s on 16 vCPUs (AMD EPYC).", "Our DFT code, HSE06 single point with band energies (31 atoms, 18 k-points, bands at 4 k-points): 3.6 min on 16 vCPUs (AMD EPYC).", "Our DFT code, r²SCAN single point with band energies (31 atoms, 60 k-points, bands at 4 k-points): 19 s on 16 vCPUs (AMD EPYC).", "Our DFT code, r²SCAN DFPT Γ-point phonons, permittivity and Born charges with their ground state (31 atoms, 24 k-points, further k-points of its own for the field's response): 2.0 min on 16 vCPUs (AMD EPYC).", "pydefect, finite-size charge corrections, 12 runs: 2 to 3 s each on 4 vCPUs, summing to 30 s.", "Its runs, timed or not, include those on the perfect crystal, and the semilocal search for the defect's structures."]}}